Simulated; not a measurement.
{"defect": "a vacancy of Ru", "place": "4.2 Å inside the electrode from interface 1", "stack": "amorphous HfO₂ between Ru(0001) electrodes", "series": ["A vacancy of Ru, in a stack of amorphous HfO₂ between Ru(0001) electrodes, by its depth"], "model": "The clean cell has 204 atoms and an area of 95 Å², with sides of 9.8 and 9.8 Å. It repeats the electrode and the oxide with no vacuum, so it's a shorted capacitor with two interfaces, whose outer planes of metal are 19.0 Å apart. The electrode is 5 atomic planes of hcp Ru(0001). It has r²SCAN's lattice. The oxide has its exact formula, with no further oxygen for the electrode. So thin a glass lies partly in layers along the electrodes. The learned potential PET-MAD melted the oxide and cooled it over 19 ps to its bulk's density, with springs that kept the electrode whole and the layers from mixing. r²SCAN took the lowest of 2 such stacks, tried 14 local disturbances on it (none of the last round lowered it by over 0.06 eV), and relaxed its atoms and period. It is one model, and a real interface has many structures. A barrier comes from a straight line through the oxide's inner potentials, extended towards the metal, though in a glass they can bend. ", "method": "Plane-wave PAW DFT, with waves that fade out about a cutoff of 510 eV and end at 561, a shifted 2×2×1 k-mesh and 0.2 eV of Gaussian smearing, extrapolated to none. The meta-GGA r²SCAN relaxed all the atoms. The screened hybrid HSE06, the meta-GGA LAK and the GGA PBEsol are single points on its structures. Each functional's last run had a search for lower electronic states, and a free spin unless a note says otherwise. A hybrid gives the oxide the widest gap of these, and is the least suited to the metal. The learned potential PET-MAD relaxed 12 starts at this site. r²SCAN relaxed 1 of the resulting forms. Before r²SCAN's lowest form was chosen, another learned potential relaxed 64 distortions of the best so far, which gave no new form to try. The lattice is the clean stack's. Every formation energy includes r²SCAN's step to a 4×4×1 mesh, which is +0.03 eV. The oxide's band edges are its bulk's in the same functional, lined up by the potential at its inner atoms. A glass's lie in the tails of its bands. The cell is neutral, so any charge on the defect comes from the electrodes, whose Fermi level sets it. Every value is for this cell's 10.5 × 10¹³ defects per cm², with no correction to a lone defect. Inside the oxide that density favours smaller charges, lowers a positive defect's levels and raises a negative one's. No value has vibrations or temperature.", "known_errors": "Against 10 measured barriers for electrons, in stacks with stoichiometric interfaces, HSE06 was 1.34 eV off on average (42% of their size), mostly too low. That failed our check, as it did no better between like cases than predicting no change. Against 8 measured barriers for electrons, in stacks with oxidised interfaces, HSE06 was 0.80 eV off on average (25% of their size), mostly too low. That failed our check, as it did no better between like cases than predicting no change. A defect's shift of the barrier had the measured sign in 9 of 9 cases in HSE06, as a median over sites, though 7 of those medians were under 0.1 eV. No formation energy or size of a shift was checked. Where this model's barriers differ from a real gate's, a defect inside the oxide can take another charge there, and its energy differs by about its charge times that. In r²SCAN, doubling the cell's area (at one k-point) lowered the formation energies of charged defects inside the oxide by 0.07 to 0.21 eV in HfO₂ (four cases, averaging 3.5% of their mean size) and by 0.4 to 0.5 eV in SiO₂ (three, 23%). It moved two in amorphous Al₂O₃ by −0.1 and +0.7 eV, the second of which had rebuilt the small cell's glass, and two at an interface by up to 0.06 eV. A harder search, from other random starts, agreed within 0.02 eV in 22 of 23 sampled cases, and lowered one O vacancy in a glass by 1.4 eV (23%). Both used only PET-MAD. Further starts from another learned potential lowered 5 of 50 cases by over 0.1 eV, by a median of 0.4 eV (19%) and up to 4.8, and the method says whether this case had those. No search annealed, so a lower form can still be missed, above all in a glass.", "notes": ["With a free spin HSE06 makes a false magnet of this electrode (0.26 μB on its average atom), so its values here have no spin.", "In LAK the spins of far atoms differ from the clean stack's, which adds noise to that energy."], "conventions": "A formation energy exchanges atoms with hcp Ru. A solid element has its r²SCAN structure and no spin, and a hybrid's energy for a metal is a doubtful zero. Edges and peaks count from the Fermi level, and the near atoms' places from the defect, with z rising through the oxide from interface 1 to 2. The barrier runs from the Fermi level to the oxide's conduction edge. The bands' shift fades towards a far electrode because the two are shorted. The barrier's shift follows that of the bands back to the nearer interface, and a positive one raises the electrode's effective work function.", "the_site_in_the_clean_stack_in_r²SCAN": [{"atom": "Ru38", "bonds_angstrom": ["Ru 2.60", "Ru 2.62", "Ru 2.62", "Ru 2.63", "Ru 2.63", "Ru 2.65", "Ru 2.71", "Ru 2.71", "Ru 2.72", "Ru 2.72", "Ru 2.73", "Ru 2.74"], "bader_charge": 0.0}], "formation_energy_eV": {"HSE06": 2.98, "LAK": 2.18, "r²SCAN": 2.68, "PBEsol": 3.03}, "electron_barrier_of_the_clean_interface_eV": {"HSE06": 2.34, "LAK": 1.93, "r²SCAN": 1.87, "PBEsol": 1.6}, "shift_of_that_barrier_eV": {"HSE06": -0.05, "LAK": -0.03, "r²SCAN": -0.03, "PBEsol": -0.03}, "agreement_of_the_functionals": {"formation_energy": "the same sign in all, with a spread of 0.85 eV, or 31% of its mean size", "shift_of_the_barrier": "the same sign in all, with a spread of 0.02 eV"}, "relaxed_structure": {"r²SCAN": {"bonds_angstrom": {"Ru21": {"Ru34": 2.56, "Ru8": 2.57, "Ru35": 2.59, "Ru24": 2.6, "Ru25": 2.6, "Ru5": 2.62, "Ru4": 2.64, "Ru22": 2.71, "Ru20": 2.74, "Ru17": 2.77, "Ru18": 2.8}, "Ru25": {"Ru8": 2.51, "Ru9": 2.58, "Ru39": 2.59, "Ru42": 2.59, "Ru21": 2.6, "Ru12": 2.65, "Ru24": 2.66, "Ru22": 2.69, "Ru28": 2.71, "Ru26": 2.75, "Ru29": 2.77}, "Ru51": {"Ru68": 2.52, "Ru35": 2.58, "Ru64": 2.61, "Ru34": 2.61, "Ru54": 2.63, "Ru55": 2.64, "Ru65": 2.69, "Ru52": 2.71, "Ru50": 2.72, "Ru47": 2.77, "Ru48": 2.78}, "Ru24": {"Ru8": 2.55, "Ru21": 2.6, "Ru37": 2.6, "Ru41": 2.61, "Ru11": 2.61, "Ru7": 2.62, "Ru25": 2.66, "Ru20": 2.7, "Ru28": 2.72, "Ru23": 2.73, "Ru27": 2.76}, "Ru54": {"Ru68": 2.53, "Ru71": 2.57, "Ru41": 2.63, "Ru51": 2.63, "Ru37": 2.65, "Ru67": 2.66, "Ru55": 2.68, "Ru50": 2.7, "Ru57": 2.71, "Ru53": 2.72, "Ru58": 2.74}, "Ru55": {"Ru68": 2.52, "Ru72": 2.6, "Ru39": 2.63, "Ru42": 2.64, "Ru51": 2.64, "Ru69": 2.67, "Ru52": 2.68, "Ru54": 2.68, "Ru56": 2.72, "Ru58": 2.72, "Ru59": 2.73}}, "distances_across_the_vacancy_angstrom": {"Ru21–Ru34": {"now": 2.56, "clean": 2.59}, "Ru21–Ru35": {"now": 2.59, "clean": 2.6}, "Ru25–Ru42": {"now": 2.59, "clean": 2.6}, "Ru24–Ru41": {"now": 2.61, "clean": 2.61}, "Ru25–Ru39": {"now": 2.59, "clean": 2.62}, "Ru24–Ru37": {"now": 2.6, "clean": 2.62}}, "new_bonds_between_host_atoms_angstrom": {"Ru64–O114": 2.45}, "largest_move_of_a_host_atom_angstrom": {"within 5 Å": 0.15, "beyond": 0.25}, "near_atoms_angstrom": {"Ru51": [1.42, -0.46, 2.0], "Ru21": [1.41, -0.44, -2.02], "Ru24": [-0.36, 1.45, -2.08], "Ru25": [-1.1, -1.1, -2.05], "Ru54": [-0.38, 1.46, 2.08], "Ru55": [-1.13, -1.12, 2.11], "Ru34": [2.61, 0.66, -0.04], "Ru37": [0.77, 2.58, -0.02], "Ru41": [-1.88, 1.94, -0.02], "Ru42": [-2.65, -0.71, -0.01], "Ru35": [1.88, -2.0, -0.01], "Ru39": [-0.78, -2.65, 0.0], "Ru28": [-3.01, 0.82, -2.08], "Ru50": [2.23, 2.13, 2.14], "Ru58": [-3.05, 0.82, 2.06], "Ru52": [0.71, -3.07, 2.11], "Ru22": [0.74, -3.06, -2.14], "Ru20": [2.24, 2.17, -2.22], "Ru68": [0.04, -0.05, 4.07], "Ru8": [-0.07, -0.08, -4.09], "Ru57": [-2.26, 3.42, 2.11], "Ru47": [4.11, 0.19, 2.09], "Ru53": [0.34, 4.08, 2.15], "Ru23": [0.35, 4.08, -2.19], "Ru17": [4.11, 0.18, -2.19], "Ru48": [3.36, -2.44, 2.12], "Ru27": [-2.28, 3.44, -2.17], "Ru59": [-3.78, -1.79, 2.13], "Ru18": [3.38, -2.42, -2.17], "Ru56": [-1.92, -3.72, 2.16], "Ru26": [-1.92, -3.72, -2.16], "Ru29": [-3.78, -1.78, -2.19], "Ru64": [2.61, 0.54, 4.1], "Ru71": [-1.88, 1.81, 4.14], "Ru5": [1.84, -1.94, -4.13], "Ru4": [2.52, 0.57, -4.19], "Ru9": [-0.76, -2.57, -4.14], "Ru11": [-1.9, 1.9, -4.14], "Ru12": [-2.64, -0.64, -4.15], "Ru72": [-2.7, -0.66, 4.13], "Ru65": [1.86, -1.98, 4.17], "Ru7": [0.64, 2.51, -4.26], "Ru67": [0.73, 2.58, 4.22], "Ru69": [-0.79, -2.67, 4.25]}}}, "electrons": {"HSE06": {"oxide_edges_nearest_the_defect_in_the_clean_stack_eV": {"valence": -3.22, "conduction": 2.34}, "bader_charges": {"Ru21": 0.04, "Ru25": 0.06, "Ru51": 0.06, "Ru24": 0.04, "Ru54": 0.05, "Ru55": 0.06}, "their_changes_from_the_clean_stack": {"Ru21": 0.01, "Ru25": 0.0, "Ru51": 0.02, "Ru24": 0.0, "Ru54": 0.02, "Ru55": 0.01}, "shift_of_the_oxide's_bands_eV_by_distance_from_that_interface": {"4 Å": -0.03, "7 Å": -0.03, "10 Å": -0.03, "12 Å": -0.01, "15 Å": -0.01}}, "LAK": {"oxide_edges_nearest_the_defect_in_the_clean_stack_eV": {"valence": -2.66, "conduction": 1.93}, "bader_charges": {"Ru21": 0.05, "Ru25": 0.07, "Ru51": 0.07, "Ru24": 0.05, "Ru54": 0.06, "Ru55": 0.07}, "their_changes_from_the_clean_stack": {"Ru21": 0.01, "Ru25": 0.01, "Ru51": 0.02, "Ru24": 0.0, "Ru54": 0.02, "Ru55": 0.01}, "spin_on_the_near_atoms_muB": 1.12, "shift_of_the_oxide's_bands_eV_by_distance_from_that_interface": {"4 Å": -0.02, "7 Å": -0.02, "10 Å": -0.02, "12 Å": -0.01, "15 Å": -0.01}}, "r²SCAN": {"oxide_edges_nearest_the_defect_in_the_clean_stack_eV": {"valence": -2.58, "conduction": 1.87}, "bader_charges": {"Ru21": 0.04, "Ru25": 0.05, "Ru51": 0.06, "Ru24": 0.04, "Ru54": 0.04, "Ru55": 0.05}, "their_changes_from_the_clean_stack": {"Ru21": 0.01, "Ru25": 0.0, "Ru51": 0.01, "Ru24": 0.0, "Ru54": 0.01, "Ru55": 0.0}, "spin_on_the_near_atoms_muB": 0.0, "shift_of_the_oxide's_bands_eV_by_distance_from_that_interface": {"4 Å": -0.02, "7 Å": -0.02, "10 Å": -0.02, "12 Å": -0.01, "15 Å": 0.0}}, "PBEsol": {"oxide_edges_nearest_the_defect_in_the_clean_stack_eV": {"valence": -2.29, "conduction": 1.6}, "bader_charges": {"Ru21": 0.04, "Ru25": 0.05, "Ru51": 0.05, "Ru24": 0.04, "Ru54": 0.04, "Ru55": 0.04}, "their_changes_from_the_clean_stack": {"Ru21": 0.0, "Ru25": 0.0, "Ru51": 0.01, "Ru24": 0.0, "Ru54": 0.0, "Ru55": 0.0}, "spin_on_the_near_atoms_muB": 0.0, "shift_of_the_oxide's_bands_eV_by_distance_from_that_interface": {"4 Å": -0.02, "7 Å": -0.02, "10 Å": -0.01, "12 Å": 0.0, "15 Å": 0.0}}}, "run_times": ["search of the defect's forms with the learned potential PET-MAD (203 atoms): 127 s on 16 vCPUs (AMD EPYC).", "relaxation with r²SCAN, 3 runs (203 to 204 atoms): 102 to 922 s each on 16 vCPUs (AMD EPYC, Intel Xeon 6975P-C).", "single point with r²SCAN, 4 runs (203 to 204 atoms): 483 to 1,231 s each on 16 vCPUs (AMD EPYC, Intel Xeon, Intel Xeon 6975P-C).", "relaxations with a learned potential, and not DFT (203 atoms): 5 s on one shared H100.", "single point with HSE06, 2 runs (204 atoms): 66 to 1,235 s each on one H200.", "single point with HSE06 (203 atoms): 3,423 s on 32 vCPUs (AMD EPYC 9755).", "single point with LAK, 2 runs (203 to 204 atoms): 5,985 to 6,884 s each on 16 vCPUs (AMD EPYC, Intel Xeon).", "single point with PBEsol, 2 runs (203 to 204 atoms): 479 to 1,129 s each on 16 vCPUs (AMD EPYC, AMD EPYC 9755)."]}